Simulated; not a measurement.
{"formula": "Sr2LaCu9", "space_group": "R-3m", "property": "Bader charges", "method": {"name": "r²SCAN, with Bader's analysis of the density", "program": "our DFT code", "known_error": "In our tests on over 100 crystals, our DFT code's and VASP's mean charges of an element differed by 0.01 e in the median, and by about 0.3 e at most, in perchlorates, where our DFT code's match a calculation with all the electrons."}, "notes": ["Sites are numbered by element in the order of the structure's list, and are given only where an element's atoms differ by 0.05 e or more.", "A Bader charge is not an oxidation state: in a salt it's usually smaller, and in an alloy it also counts how the atoms share the space.", "Our own script averages the atoms' charges, and gives any maximum of the density on a bond between two like atoms of a non-metal or metalloid to those atoms.", "Electrons between the atoms, as in an electride, count as an atom's unless the density has a maximum there."], "structure": {"cell": {"a": 5.296, "c": 25.542}, "sites": [["Sr", "6c", 0, 0, 0.1431], ["La", "3a", 0, 0, 0], ["Cu", "3b", 0, 0, 0.5], ["Cu", "6c", 0, 0, 0.3302], ["Cu", "18h", 0.1607, 0.8393, 0.4114]], "relaxed_in": "r²SCAN", "starting_structure": "a calculated one from the Alexandria database"}, "values": {"mean_charges_e": {"Sr": 1.21, "La": 1.47, "Cu": -0.43}, "charges_of_unlike_sites_e": {"Cu1": -0.63, "Cu2": -0.3, "Cu3": -0.45}, "mean_basin_volumes_Å3": {"Sr": 17.9, "La": 21.6, "Cu": 16.6}}, "ground_state": {"method": "r²SCAN", "program": "our DFT code", "energy_above_hull_meV_per_atom": 79, "magnetic_order": "none"}, "run_times": {"this_property": ["Our DFT code, r²SCAN single point with Bader charges (12 atoms, 500 k-points): 30 s on 4 vCPUs (AMD EPYC)."]}}